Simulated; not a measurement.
{"series": "Guests making the same hops into vacancies of amorphous TiB₂, in which only the guest changes", "guest": "Pd", "host": "amorphous TiB₂", "what": "One Pd atom on a site of Ti, hopping into a vacancy of that site's element beside it. A real glass needn't diffuse by vacancies, which can close up, above all when it's warm.", "method": "Plane-wave PAW DFT in our DFT code, in neutral cells at the host's own lattice, with a Gaussian smearing of 0.1 eV and no vibrational terms. r²SCAN relaxed the atoms to about 0.025 eV/Å, and ran climbing-image elastic bands to 0.06, at the one k-point (¼, ¼, ¼) and without the program's default test that a top has only one unstable direction. Its energies are single points with a search for lower electronic states, on a shifted 2×2×2 mesh, with a smooth cutoff centred on 510 eV, and are extrapolated to no smearing. PBEsol and RPBE have the same structures, scaled to the host's volume in that functional, with no relaxation or search of their own, so a very low barrier can come out negative. They start from r²SCAN's state, or for a foreign guest from V to Ni afresh, with a moment on it.", "search": "The learned potential PET-MAD-S 1.6 tried 24 random vacancies, each with up to three of its nearest like atoms. 24 stayed open at both ends of a hop with a barrier, and each took its easiest such hop. r²SCAN ran 12 of them for the host's own atom, and these are among those that it confirmed. So they aren't a fair sample of all its sites, and probably favour that atom over a guest. A guest starts from that atom's band. The potential also relaxed three bowed paths for it, and r²SCAN ran the lowest that went another way, if that was about as low. Other neighbours' hops, and the vacancy's way back round the guest, weren't tried.", "definitions": "The substitution energy is that of exchanging a host atom for the guest, with both elements as reservoirs. It and the binding count from any lower state to which the host relaxed once its atom was put back (host_settled_by_eV). A vacancy's formation energy is against its own element too. The binding is positive where the guest makes the vacancy cheaper to form. The barrier is the path's top over its start. The activation over the host's own atom is the guest's barrier, less that atom's on the same hop and less the binding. An element's reference is its crystal, relaxed in each functional: face-centred cubic Pd (μB an atom: 0.4 in r²SCAN, 0.2 in PBEsol, 0.4 in RPBE, though the real metal is no magnet); hexagonal close-packed Ti. A rate is (kT/h) exp(−barrier/kT), with that prefactor assumed, for a guest that is already at the start. It ignores the hop back, and so is no rate of diffusion. Neighbours lie within 0.45 Å of the sum of the two covalent radii. Charges and volumes are Bader's, and are null where the program warned of unstable basins at or beside the guest, and for Be, whose charges proved erratic. Moments are Hirshfeld's, and in a host that is otherwise no magnet a small one on the cell alone may be an artefact. atoms_near lists those within 3.6 Å of the guest, by their x, y and z from it in Å. band is at the one k-point, and gives each image's distance of the guest from its start in Å, and its energy in eV. Of the other bands, an unfinished one was usually stopped as too high, so its top is no saddle, and one to no well ends under 0.05 eV below its top. band's_warnings are the program's own codes. estimated_change_at_a_relaxed_volume_eV comes from the pressures and the bulk modulus, and isn't included in any value.", "lab_check": "This sort of host hasn't been checked. In metallic glasses, changes between guests in the main method's mean activation over the host's own atom missed those in measured activation energies of diffusion by 105% of their size.", "known_errors": "Sites differ, and one guest's barriers in one host scatter by a median 60% of their mean. A missed path leaves a barrier too high. Twice as many bowed paths from another seed moved 48 barriers by a mean of 0.000 eV (0.0% of their mean size). Going from the one k-point to the mesh moved 1309 barriers of voids and vacancies by a mean of 0.05 eV (5% of their mean size), and a 3×3×3 mesh then moved 16 voids' barriers by a mean of 0.02 eV (1% of their mean size). VASP's r²SCAN, on the same structures, differed from 23 barriers by a mean of 0.005 eV (0.5% of their mean size). The test of a top's order left 13 voids' barriers unchanged, 12 of them in metallic glasses. Three more, in trial cells of nitrides, gave no comparison, as the repeat found a lower start. No larger cell was tried.", "the_host": {"cells": "3 periodic cells with no surface, chosen from four or five for a low energy and no strong Bragg peak, though so small a cell can be partly ordered or demixed. Learned potentials quenched them from the melt (NEP89, under 1 GPa, at about 100 and 500 K/ps). The learned PET-MAD-S 1.6 annealed each briefly and kept whichever of 450 or more local disturbances, swaps of unlike atoms among them, lowered it, and r²SCAN relaxed it to about zero stress. Such a glass can still settle further, and a deposited film can be more porous, less pure or crystalline.", "atoms_in_a_cell": {"B": 80, "Ti": 40}, "in_r²SCAN_without_spin": {"density_g_cm3": 4.17, "one_cell's_rough_bulk_modulus_GPa": 210, "states_at_the_Fermi_level_per_eV_and_atom": 0.28, "mean_Bader_charges_e": {"B": -0.72, "Ti": 1.43}}}, "over_the_hops": {"on_Ti_sites": {"substitution_energy_eV": {"count": 4, "mean": {"r²SCAN": 1.91, "PBEsol": 1.74, "RPBE": 1.71}, "r²SCAN's_range": [1.53, 2.15], "r²SCAN's_standard_error": 0.14, "methods'_agreement_beyond_0.05_eV": {"on_each_member's_sign": {"agree": 4, "disagree": 0}, "on_each_pair's_order": {"agree": 4, "disagree": 0, "too_close_to_tell": 2}}}, "binding_to_the_vacancy_eV": {"count": 4, "mean": {"r²SCAN": 0.03, "PBEsol": 0.04, "RPBE": 0.05}, "r²SCAN's_range": [-0.22, 0.33], "r²SCAN's_standard_error": 0.14, "methods'_agreement_beyond_0.05_eV": {"on_each_member's_sign": {"agree": 4, "disagree": 0}, "on_each_pair's_order": {"agree": 5, "disagree": 0, "too_close_to_tell": 1}}}, "barrier_eV": {"count": 3, "mean": {"r²SCAN": 0.83, "PBEsol": 0.93, "RPBE": 0.82}, "r²SCAN's_range": [0.39], "r²SCAN's_standard_error": 0.25, "methods'_agreement_beyond_0.05_eV": {"on_each_member's_sign": {"agree": 3, "disagree": 0}, "on_each_pair's_order": {"agree": 3, "disagree": 0}}}, "activation_over_the_host's_own_atom_eV": {"count": 3, "mean": {"r²SCAN": -1.0, "PBEsol": -0.93, "RPBE": -0.99}, "r²SCAN's_range": [-1.33], "r²SCAN's_standard_error": 0.23, "methods'_agreement_beyond_0.05_eV": {"on_each_member's_sign": {"agree": 3, "disagree": 0}, "on_each_pair's_order": {"agree": 3, "disagree": 0}}}}}, "hops": [{"hop": 1, "cell": 2, "between_sites_of": "Ti", "no_barrier": "From both sites the guest relaxed to within 1 Å of one place, so it makes no hop between them.", "substitution_energy_eV": {"r²SCAN": 1.89, "PBEsol": 1.84, "RPBE": 1.72}, "binding_to_the_vacancy_eV": {"r²SCAN": -0.22, "PBEsol": -0.19, "RPBE": -0.18}, "barrier_of_the_host's_own_atom_eV": {"r²SCAN": 1.7, "PBEsol": 1.71, "RPBE": 1.64}, "vacancy's_formation_energy_with_no_guest_eV": {"r²SCAN": 2.41, "PBEsol": 2.81, "RPBE": 2.27}, "in_r²SCAN": {"with_no_vacancy": {"distance_from_the_site_Å": 0.4, "neighbours": {"B": {"count": 7, "shortest_Å": 2.18, "mean_Å": 2.38}, "Ti": {"count": 7, "shortest_Å": 2.71, "mean_Å": 2.98}}, "charge_e": -0.37, "volume_Å³": 16.0, "moment_μB": 0.0}, "at_the_start": {"neighbours": {"B": {"count": 8, "shortest_Å": 2.15, "mean_Å": 2.37}, "Ti": {"count": 6, "shortest_Å": 2.81, "mean_Å": 3.01}}, "charge_e": -0.26, "volume_Å³": 16.4, "moment_μB": 0.0, "atoms_near": "B -1.37 1.32 -1.01; B 0.25 -2.10 0.89; B 2.24 0.26 0.44; B 1.89 -1.42 0.18; B 1.26 1.20 1.63; B -2.16 -0.32 -1.00; B -0.22 2.10 1.30; B -0.67 -1.30 2.14; Ti 0.60 -2.25 -1.58; Ti -2.00 -1.96 0.37; Ti -0.58 -0.03 -2.99; B -1.73 2.50 0.28; Ti 1.69 -0.94 2.39; Ti 0.73 2.37 -1.85; B 2.52 1.81 -0.40; B 1.38 2.74 0.80; Ti -0.33 0.57 3.17; B -1.86 -1.77 -2.03; B -0.39 -3.57 0.18; Ti 3.02 0.05 -1.95"}}}, {"hop": 2, "cell": 2, "between_sites_of": "Ti", "doubts": ["Some of these results are doubtful; see the notes after them."], "barrier_eV": {"r²SCAN": 0.39, "PBEsol": 0.53, "RPBE": 0.39}, "end_over_start_eV": {"r²SCAN": 0.34, "PBEsol": 0.51, "RPBE": 0.39}, "substitution_energy_eV": {"r²SCAN": 1.53, "PBEsol": 1.36, "RPBE": 1.38}, "binding_to_the_vacancy_eV": {"r²SCAN": 0.23, "PBEsol": 0.23, "RPBE": 0.24}, "activation_over_the_host's_own_atom_eV": {"r²SCAN": -1.33, "PBEsol": -1.17, "RPBE": -1.34}, "barrier_of_the_host's_own_atom_eV": {"r²SCAN": 1.49, "PBEsol": 1.47, "RPBE": 1.5}, "vacancy's_formation_energy_with_no_guest_eV": {"r²SCAN": 3.32, "PBEsol": 3.61, "RPBE": 3.05}, "log10_of_the_hop's_rate_per_s": {"100 °C": {"r²SCAN": 7.6, "PBEsol": 5.8, "RPBE": 7.6, "spread": 1.8}, "400 °C": {"r²SCAN": 10.2, "PBEsol": 9.2, "RPBE": 10.2, "spread": 1.0}}, "in_r²SCAN": {"with_no_vacancy": {"distance_from_the_site_Å": 0.5, "neighbours": {"B": {"count": 6, "shortest_Å": 2.19, "mean_Å": 2.35}, "Ti": {"count": 7, "shortest_Å": 2.78, "mean_Å": 3.01}}, "charge_e": -0.39, "volume_Å³": 16.4, "moment_μB": 0.0}, "at_the_start": {"neighbours": {"B": {"count": 6, "shortest_Å": 2.19, "mean_Å": 2.35}, "Ti": {"count": 6, "shortest_Å": 2.75, "mean_Å": 3.02}}, "charge_e": -0.34, "volume_Å³": 16.7, "moment_μB": 0.0, "atoms_near": "B 2.15 0.41 -0.09; B 0.85 -1.32 -1.58; B -2.34 0.02 -0.23; B 1.41 -0.47 1.85; B 0.14 2.25 -0.85; B -0.93 2.31 0.58; Ti 1.36 1.86 1.50; B -2.33 -0.87 1.19; Ti -1.47 -2.22 -0.77; B 1.80 1.95 -0.87; Ti -0.96 -0.28 -2.62; B -2.51 1.48 0.90; Ti -0.71 -2.05 2.30; Ti -2.14 1.93 -1.33; B 0.47 0.55 3.10; B 0.79 -2.94 -1.15; B 3.10 0.18 1.36; Ti 2.52 0.26 -2.31; B -2.97 -0.41 -1.73; B 0.01 -2.37 -2.66"}, "at_the_top": {"neighbours": {"B": {"count": 4, "shortest_Å": 2.08, "mean_Å": 2.19}, "Ti": {"count": 4, "shortest_Å": 2.67, "mean_Å": 2.94}}, "charge_e": -0.42, "volume_Å³": 19.1, "moment_μB": 0.0, "cell's_moment_μB": 0.3}, "moving_most_across_the_top": "the guest", "at_the_end": {"neighbours": {"B": {"count": 6, "shortest_Å": 2.09, "mean_Å": 2.25}, "Ti": {"count": 3, "shortest_Å": 2.61, "mean_Å": 2.76}}, "charge_e": -0.43, "volume_Å³": 18.5, "moment_μB": 0.0}, "jump_Å": 2.12, "neighbours_left_behind": 7, "other_atoms_that_moved_over_1_Å": [], "band": [[0.0, 0.0], [0.2, 0.06], [0.2, 0.06], [0.2, 0.05], [0.7, 0.28], [1.1, 0.44], [1.6, 0.33], [1.8, 0.3], [2.0, 0.29], [2.1, 0.27], [2.1, 0.2]], "moved_with_spin": false, "rise_in_the_cell's_pressure_from_start_to_top_GPa": 0.46, "estimated_change_at_a_relaxed_volume_eV": {"barrier": 0.0}}, "notes_on_the_results": {"doubts": ["The end lies under 0.05 eV below the top, on the band or in the single points, so the guest may fall straight back.", "At the end, the guest lies over 1 Å from its place in the hop of the host's own atom."]}}, {"hop": 3, "cell": 3, "between_sites_of": "Ti", "end_over_start_eV": {"r²SCAN": 0.49, "PBEsol": 0.4, "RPBE": 0.48}, "substitution_energy_eV": {"r²SCAN": 2.15, "PBEsol": 1.92, "RPBE": 1.89}, "binding_to_the_vacancy_eV": {"r²SCAN": 0.33, "PBEsol": 0.37, "RPBE": 0.33}, "activation_over_the_host's_own_atom_eV": {"RPBE": -0.56}, "barrier_of_the_host's_own_atom_eV": {"r²SCAN": 1.51, "PBEsol": 1.51, "RPBE": 1.46}, "vacancy's_formation_energy_with_no_guest_eV": {"r²SCAN": 3.97, "PBEsol": 4.35, "RPBE": 3.72}, "log10_of_the_hop's_rate_per_s": {"100 °C": {"r²SCAN": -4.3, "PBEsol": -4.9, "RPBE": -3.7, "spread": 1.2}, "400 °C": {"r²SCAN": 3.6, "PBEsol": 3.3, "RPBE": 4.0, "spread": 0.7}}, "in_r²SCAN": {"with_no_vacancy": {"distance_from_the_site_Å": 0.4, "neighbours": {"B": {"count": 7, "shortest_Å": 2.21, "mean_Å": 2.33}, "Ti": {"count": 6, "shortest_Å": 2.77, "mean_Å": 3.03}}, "charge_e": -0.2, "volume_Å³": 15.4, "moment_μB": 0.0}, "at_the_start": {"neighbours": {"B": {"count": 7, "shortest_Å": 2.19, "mean_Å": 2.32}, "Ti": {"count": 5, "shortest_Å": 2.79, "mean_Å": 3.05}}, "charge_e": -0.17, "volume_Å³": 15.8, "moment_μB": 0.0, "atoms_near": "B 1.45 0.68 1.50; B 1.18 0.80 -1.72; B 0.71 -0.86 1.93; B -2.01 0.66 -0.86; B -1.00 2.00 -0.75; B -2.16 -0.95 -0.40; B 1.49 -0.97 -1.80; Ti 1.53 -2.31 0.27; B 0.01 1.82 -2.13; B -0.88 0.06 2.69; B -2.02 -0.72 -2.16; Ti -0.22 -2.41 -1.88; Ti -1.53 -2.06 1.69; B -0.57 1.81 2.46; Ti 3.04 0.51 -0.48; Ti -2.79 0.69 1.43; B 1.10 2.25 2.29; B -0.66 -3.45 0.09; B -0.95 3.41 0.26"}, "at_the_top": {"neighbours": {"B": {"count": 7, "shortest_Å": 2.0, "mean_Å": 2.34}, "Ti": {"count": 3, "shortest_Å": 2.82, "mean_Å": 3.17}}, "charge_e": -0.11, "volume_Å³": 16.8, "moment_μB": 0.0}, "moving_most_across_the_top": "the guest", "at_the_end": {"neighbours": {"B": {"count": 6, "shortest_Å": 2.19, "mean_Å": 2.27}, "Ti": {"count": 4, "shortest_Å": 2.79, "mean_Å": 3.02}}, "charge_e": -0.12, "volume_Å³": 15.8, "moment_μB": 0.0}, "jump_Å": 2.34, "neighbours_left_behind": 8, "other_atoms_that_moved_over_1_Å": [], "band": [[0.0, 0.0], [0.1, 0.01], [0.2, 0.13], [0.7, 0.8], [1.2, 1.25], [1.6, 0.82], [2.1, 0.54], [2.3, 0.45]], "band's_warnings": ["neb_end_point"], "moved_with_spin": false, "rise_in_the_cell's_pressure_from_start_to_top_GPa": 0.44, "estimated_change_at_a_relaxed_volume_eV": {"barrier": 0.0}}}, {"hop": 4, "cell": 3, "between_sites_of": "Ti", "barrier_eV": {"r²SCAN": 0.83, "PBEsol": 0.95, "RPBE": 0.83}, "end_over_start_eV": {"r²SCAN": 0.31, "PBEsol": 0.29, "RPBE": 0.3}, "substitution_energy_eV": {"r²SCAN": 2.06, "PBEsol": 1.84, "RPBE": 1.87}, "binding_to_the_vacancy_eV": {"r²SCAN": -0.22, "PBEsol": -0.25, "RPBE": -0.18}, "activation_over_the_host's_own_atom_eV": {"r²SCAN": -1.11, "PBEsol": -1.05, "RPBE": -1.06}, "barrier_of_the_host's_own_atom_eV": {"r²SCAN": 2.16, "PBEsol": 2.25, "RPBE": 2.08}, "vacancy's_formation_energy_with_no_guest_eV": {"r²SCAN": 3.67, "PBEsol": 3.9, "RPBE": 3.43}, "log10_of_the_hop's_rate_per_s": {"100 °C": {"r²SCAN": 1.7, "PBEsol": 0.1, "RPBE": 1.6, "spread": 1.6}, "400 °C": {"r²SCAN": 6.9, "PBEsol": 6.0, "RPBE": 6.9, "spread": 0.9}}, "in_r²SCAN": {"with_no_vacancy": {"distance_from_the_site_Å": 0.2, "neighbours": {"B": {"count": 7, "shortest_Å": 2.24, "mean_Å": 2.32}, "Ti": {"count": 8, "shortest_Å": 2.67, "mean_Å": 3.03}}, "charge_e": -0.34, "volume_Å³": 15.6, "moment_μB": 0.0}, "at_the_start": {"neighbours": {"B": {"count": 7, "shortest_Å": 2.22, "mean_Å": 2.32}, "Ti": {"count": 7, "shortest_Å": 2.66, "mean_Å": 3.05}}, "charge_e": -0.27, "volume_Å³": 16.4, "moment_μB": 0.0}, "at_the_top": {"neighbours": {"B": {"count": 6, "shortest_Å": 2.09, "mean_Å": 2.32}, "Ti": {"count": 4, "shortest_Å": 2.51, "mean_Å": 2.9}}, "charge_e": -0.26, "volume_Å³": 16.8, "moment_μB": 0.0}, "moving_most_across_the_top": "the guest", "at_the_end": {"neighbours": {"B": {"count": 7, "shortest_Å": 2.19, "mean_Å": 2.32}, "Ti": {"count": 6, "shortest_Å": 2.7, "mean_Å": 3.13}}, "charge_e": -0.15, "volume_Å³": 15.9, "moment_μB": 0.0}, "jump_Å": 3.01, "neighbours_left_behind": 11, "other_atoms_that_moved_over_1_Å": [], "band": [[0.0, 0.0], [0.6, 0.22], [1.2, 0.66], [1.7], [2.1, 0.79], [2.6, 0.64], [3.0, 0.42]], "moved_with_spin": false, "rise_in_the_cell's_pressure_from_start_to_top_GPa": 0.17, "estimated_change_at_a_relaxed_volume_eV": {"barrier": 0.0}}}], "run_times": ["r²SCAN relaxations and elastic bands in our DFT code, for a hop into a vacancy, 4 runs (119 atoms): 24 to 36 s each on one H200.", "searches for lower electronic states, and single points in r²SCAN, PBEsol and RPBE, in our DFT code, 6 runs (119 to 120 atoms): 23 to 74 s each on one H200.", "a search for paths on the learned potential PET-MAD-S 1.6, 4 runs (119 atoms): 607 to 654 s each on 4 vCPUs (AMD EPYC, Intel Xeon).", "r²SCAN relaxations and elastic bands in our DFT code, for a hop into a vacancy, 4 runs (119 atoms): 15 to 28 s each on one H100.", "searches for lower electronic states, and single points in r²SCAN, PBEsol and RPBE, in our DFT code, 9 runs (119 to 120 atoms): 23 to 105 s each on one H100.", "r²SCAN relaxations in our DFT code, of a guest on the host's site, 4 runs (120 atoms): 70 to 110 s each on 8 vCPUs (AMD EPYC 9755).", "r²SCAN relaxation of an element's crystal in our DFT code, 2 runs (1 to 2 atoms): 9 to 12 s each on 8 vCPUs (AMD EPYC).", "PBEsol relaxation of an element's crystal in our DFT code, 2 runs (1 to 2 atoms): 8 to 9 s each on 8 vCPUs (AMD EPYC).", "RPBE relaxation of an element's crystal in our DFT code, 2 runs (1 to 2 atoms): 8 s each on 8 vCPUs (AMD EPYC)."]}